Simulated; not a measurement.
{"formula": "Ta5Ge3", "space_group": "I4/mcm", "property": "relaxed structure and ground state", "method": {"name": "PBEsol", "program": "VASP 6.6.1", "in_general": "The crystal is relaxed with density functional theory in VASP, a plane-wave PAW code, using PBEsol, a GGA functional, with spin. DFT starts from a learned potential's guess (PET-MAD or PET-OMat) where that lies near the starting structure, and from the starting structure too where the guess goes far. A few collinear magnetic orders are tried wherever a moment survives, and the relaxation keeps the starting symmetry unless such an order lowers it. All this is at 0 K, for perfectly ordered crystals, without zero-point energy, spin–orbit coupling, a Hubbard U or long-range dispersion forces. VASP gives the energies, forces and stresses, and our own optimiser moves the atoms and the cell, with the stress corrected for the finite cutoff."}, "structure": {"cell": {"a": 6.599, "c": 11.963}, "sites": [["Ta", "4c", 0, 0, 0], ["Ta", "16l", 0.1606, 0.6606, 0.1542], ["Ge", "4a", 0, 0, 0.25], ["Ge", "8h", 0.3637, 0.8637, 0]], "relaxed_in": "PBEsol", "starting_structure": "a calculated one from the Materials Project", "before_relaxation": {"space_group": "I4/mcm", "cell": {"a": 6.635, "c": 12.017}, "sites": [["Ta", "4c", 0, 0, 0], ["Ta", "16l", 0.1608, 0.6608, 0.1538], ["Ge", "4a", 0, 0, 0.25], ["Ge", "8h", 0.3641, 0.8641, 0]]}}, "values": {"volume_Å3_per_atom": 16.28, "density_g_per_cm3": 14.31, "formation_energy_eV_per_atom": -0.427, "band_gap_eV": 0.0, "magnetic_order": "none"}, "notes_on_the_results": {"notes": ["Relaxed Ta₅Ge₃: space group I4/mcm, 16 atoms in the primitive cell, 16.28 Å³ per atom, 14.31 g/cm³", "Neighbours: Ta1 has 6 Ge (4 at 2.56 and 2 at 2.99 Å) and 8 Ta at 3.09 Å. Ta2 has 5 Ge (1 at 2.64, 2 at 2.70 and 2 at 2.73 Å) and 10 Ta (6 at 2.84 to 3.12 and 4 at 3.50 Å). Ge1 has 10 Ta (8 at 2.73 and 2 at 2.99 Å). Ge2 has 1 Ge at 2.54 Å and 8 Ta (2 at 2.56, 2 at 2.64 and 4 at 2.70 Å).", "Formation energy: −0.427 eV per atom, from bcc Ta (space group Im-3m) and Ge (space group Fd-3m).", "Magnetism: no moments. No lower state came from starting with parallel spins.", "Band gap (PBEsol): none, so it is a metal. The density of states at the Fermi level, averaged over about 0.1 eV, is 0.42 per eV per atom."]}, "run_times": {"this_calculation": ["VASP, PBEsol single point, 4 runs (16 atoms): from 46 s (5×5×5 k-mesh, light settings) to 1.9 min (16 k-points, spin-polarised, light settings) on 32 vCPUs (AMD EPYC), summing to 6.2 min.", "The learned potential PET-OMat, finite-difference Hessian to precondition DFT's relaxation, 2 runs (16 atoms): 9 to 11 s each on 4 vCPUs (AMD EPYC).", "VASP, PBEsol relaxation, 2 runs (16 atoms): 3.6 min (75 k-points, 4 steps) and 4.5 min (200 k-points, 3 steps) on 32 vCPUs (AMD EPYC).", "VASP, PBEsol single point with band energies (16 atoms, 200 k-points, bands at 61 k-points): 3.3 min on 32 vCPUs (AMD EPYC).", "Together these used 9.4 vCPU-hours."]}}